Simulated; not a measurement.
{"formula": "NiSi", "space_group": "Pnma", "property": "the elastic constants, and the bulk, shear and Young's moduli", "method": {"name": "small strains, starting from the crystal as relaxed in PBE", "program": "our DFT code", "run_in": "PBE", "as_run": ["Our DFT code strained the relaxed crystal, in PBE."], "in_general": "The cell is strained slightly along each independent direction, its atoms are relaxed, and the elastic constants are read from the stresses, in the ground state's own method and magnetic order. The moduli are Hill's means for a dense polycrystal at 0 K. They say how a perfect crystal gives at first, and nothing of when it yields or breaks. Our DFT code, VASP or ABINIT gives the forces and stresses, and our own scripts fit the constants to them. Outside our DFT code they also relax the atoms, and they correct VASP's stress for its cutoff."}, "notes": ["Our DFT code strained the relaxed crystal, in PBE."], "caution": "Some of these results are doubtful; see the notes after them.", "values": {"bulk_modulus_in_GPa": 167, "shear_modulus_in_GPa": 79, "Young's_modulus_in_GPa": 206}, "structure": {"cell": {"a": 5.174, "b": 3.366, "c": 5.615}, "sites": [["Ni", "4c", 0.0081, 0.25, 0.1883], ["Si", "4c", 0.1793, 0.25, 0.5839]], "relaxed_in": "PBE", "starting_structure": "a measured one from the Crystallography Open Database"}, "notes_on_the_results": {"notes": ["Elastic constants in GPa (atoms relaxed under strains of about 2%, x along a and y in the plane of a and b): C₁₁ = 269, C₁₂ = 162, C₁₃ = 92.7, C₂₂ = 215, C₂₃ = 144, C₃₃ = 230, C₄₄ = 106, C₅₅ = 129, C₆₆ = 126.", "A polycrystal, by Hill's mean: bulk modulus 167 GPa, shear modulus 79.4 GPa, Young's modulus 206 GPa, Poisson's ratio 0.29. The crystal is so anisotropic that the mean is only a rough guide, since Reuss's and Voigt's bounds put the shear modulus between 65.6 and 93.2 GPa."]}, "run_times": {"this_calculation": ["Our DFT code, PBE relaxation in a fixed cell for the elastic constants, 6 runs (8 atoms, 3,120 k-points): from 35 s to 99 s (both of those: 4 steps) on 16 vCPUs, summing to 6.0 min."]}}